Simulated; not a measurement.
{"property": "capture of carriers at a defect's level", "host": "α-quartz SiO₂", "formula": "SiO2", "space_group": "P3_221", "defect": "Ge on a site of Si next to Zr on a site of Si", "symbol": "Ge_Si–Zr_Si", "level": "(0/-1)", "series": ["Capture at the levels of Ge_Si–Zr_Si in α-quartz SiO₂", "Capture at the (0/-1) level of Ge_Si in α-quartz SiO₂, alone and with a neighbouring defect", "Capture at the (0/-1) level of Zr_Si in α-quartz SiO₂, alone and with a neighbouring defect"], "method": "Every value is calculated by DFT, and not measured, in our plane-wave PAW DFT code. Each is under its method's name: the screened hybrid HSE06; DD-r²SCAN, which is r²SCAN with a share of 1/ε∞ = 0.417 of unscreened exact exchange; the middle-range hybrid HISS; or plain r²SCAN, whose gap is too narrow. The cell has 144 sites, on r²SCAN's lattice, with one mean-value k-point and smooth cutoffs centred on 510 eV (HSE06 and HISS) and 540 eV (DD-r²SCAN and r²SCAN). Each charge's start came from a search of many sites, shapes and spins in r²SCAN and HSE06, on an earlier build. HSE06 relaxed those starts. To find two states that a downhill path joins, one charge's structure is then given the other charge and relaxed. Each method relaxed both states at those spins, and followed each along the line through the minima, with closed shells kept unpolarised. Lower electronic states were searched for at both minima's structures, and not at the other points. The points take a looser SCF tolerance than the default, which moved a test's energy by under 0.2 meV. Where the carrier leaves its orbital on the defect, the difference of the two curves is extended as a straight line. Levels have Kumagai and Oba's correction (Phys. Rev. B 89, 195205), and count from that method's own band edges. The ions beyond the cell are added, as a second vibration that a point charge displaces, to the relaxation energies, Huang–Rhys factors, light, barriers and cross-sections. Cross-sections follow Alkauskas, Yan and Van de Walle (Phys. Rev. B 90, 075202), on each method's anharmonic curves. All take HSE06's electron–phonon coupling with the bands within 26 meV of the edge, uncorrected for the cell's charge, and a point charge's Sommerfeld factor at HSE06's harmonic mean mass. That analysis is by our own code. There is no spin–orbit coupling, dispersion term, vibrational entropy or narrowing of the gap by vibrations.", "lab_check": {"result": "This kind missed most of the marks that were set before it was compared with measurements. Only its levels passed. The figures are HSE06's, mostly for Si, Ge and GaN, and no gate oxide or silicon nitride was checked.", "levels": "Passed in HSE06 and DD-r²SCAN, and missed in the other two. 55 of 57 were found, and missed by 0.13 eV on average (10% of the gap), and by up to 0.67. DD-r²SCAN's missed by 0.13, HISS's by 0.18 and r²SCAN's by 0.28. Differences within a host missed by 0.14 eV, which is 90% of their mean size, though those over 0.2 eV had the right sign in 93% of pairs. The only three in oxides (Ga₂O₃ and ZnO) were all about 0.4 eV too shallow (34 to 71% of their depth). HSE06's gaps of GaN and AlN are 8% too narrow, and the other hybrids' 5 to 16% too wide. Oxides' gaps may be further off.", "relaxation_energies": "Missed. 20 were too large by 0.17 eV on average (53% of the measured mean), as an offset and not a factor, and the other hybrids' were larger still. In GaN about 0.07 eV of that comes from how the measured ones are defined. Changes within a host were good to 28%, and those over 0.1 eV had the right sign in 96% of pairs. Ten phonon energies were 37% too low, largely as they leave out the ions beyond the cell.", "light": "Missed. All 16 energies were too low, by 0.45 eV on average (17%; DD-r²SCAN's missed by 12% and HISS's by 11%) and by up to 1.3 in ZnO, though changes over 0.2 eV within a host all had the right sign. Ten widths in GaN were within 11% on average, but their order was unreliable.", "cross_sections": "Missed badly. 30 of 44 got a value. The 16 that release under three times their relaxation energy were off by a median factor of 10, and by up to 10⁵. The other 14 were off by a median factor of about 6,000, and by up to 10¹⁰ or more, nearly all too low, as were all 7 at attractive centres.", "barriers": "Missed. The cross-sections' own had a value for only 11, which missed by 0.02 eV on average, or as much as their size. Of the 16 classical barriers on the curves, 8 were under 0.1 eV, and the rest were 0.12 to 2.3 eV. So a high barrier or a small cross-section here doesn't show that the real capture is slow."}, "known_error": "A random sample, of 69 levels of 25 defects, was repeated in HSE06 in a cell about twice as large, at one k-point. In gaps over 2 eV the levels moved by 0.3% of the gap on average, the relaxation energies by 1.5% of their mean and the barriers by 5% of theirs. In narrower gaps those were 1.3%, 7% and 27%, the last mostly in a few cases. Cross-sections typically moved under twofold, but at worst by over 10⁵ (in Ge). By the later, fuller set of those repeats, about one in nine distances between the minima, and one in seven Huang–Rhys factors, moved by 10% or more. Searching 26 crossings in all coordinates changed their barriers by about 20% of their mean, and lowered 5 by over 0.1 eV. In a small cell, VASP's HSE06 repeated 172 sums of the two relaxation energies to 0.3% of their mean in the wider gaps, and to 0.5% in the narrower. In one more it ended in another electronic state, and was 55% higher. A barrier that rests on an extended curve is rough. Searching 61 defects again, with three times the random moves, found a lower state at 7 of their 183 stable charges (4%).", "definitions": "Q is the mass-weighted distance along the straight line from the higher charge's minimum (x = 0) to the lower's (x = 1). A charge's relaxation energy is its energy at the other's structure above its own minimum. Its phonon energy is from the cell's curvature along Q about that minimum, and its Huang–Rhys factor counts the phonons in its relaxation. A barrier on the curves is the least classical energy at which the two states meet, with the carrier at its band's edge. Tunnelling or a crossing off the line can make a real activation energy far lower, and a repulsive centre's field adds to it. Marcus's is (released − λ)²/4λ, for the mean relaxation energy λ, where the two are within twofold. A capture is inverted if it releases more than the final charge's relaxation energy. Light's energies are vertical ones, between the level and that band's edge. They're given where they lie in the gap and both charges keep the carrier on the defect, and don't show that it glows. A width is at half height, for a Gaussian. It takes one vibration along the line for all those in the cell, and so is narrower than they would give wherever soft and stiff ones both take part. A cross-section is for direct capture by many phonons alone, into one final structure, and is the coefficient over √(3kT/m), with the density-of-states mass. It leaves out capture through excited or hydrogen-like states, other vibrations, Auger capture and light, so a real one can be far larger. The carrier is taken to be in its band, though many oxides trap holes by themselves. A host's atom between the sites, with an empty site beside it, has sometimes just swung aside by about 1 Å, with its bonds whole. A small v is a vacancy.", "notes_with_values_in_HSE06_unless_they_name_another_method": ["Some of these results are doubtful; see the notes after them."], "band_gap_eV": {"HSE06": 7.82, "DD-r²SCAN": 10.58, "HISS": 8.97, "r²SCAN": 6.61}, "level_above_valence_band_eV": {"HSE06": 6.85, "DD-r²SCAN": 8.68, "HISS": 7.7, "r²SCAN": 5.79}, "distance_between_the_minima_u½Å": {"HSE06": 8.91, "DD-r²SCAN": 9.44, "HISS": 9.49, "r²SCAN": 8.88}, "longest_move_of_an_atom_Å": {"HSE06": 0.8, "DD-r²SCAN": 0.83, "HISS": 0.83, "r²SCAN": 0.79}, "part_of_each_relaxation_energy_from_ions_beyond_the_cell_eV": 0.33, "states": [{"charge": 0, "net_spin_μB": 0, "structure_in_HSE06": "One Ge lies on a 4-fold site of Si, with 4 O at 1.72 to 1.73 Å. One Zr lies on a 4-fold site of Si, with 4 O at 1.92 to 1.93 Å. Those two atoms are 3.32 Å apart.", "relaxation_energy_eV": {"HSE06": 3.12, "DD-r²SCAN": 3.44, "HISS": 3.41, "r²SCAN": 2.98}, "phonon_energy_meV": {"HSE06": 20, "DD-r²SCAN": 20, "HISS": 20, "r²SCAN": 20}, "Huang_Rhys_factor": {"HSE06": 140.0, "DD-r²SCAN": 160.0, "HISS": 160.0, "r²SCAN": 140.0}}, {"charge": -1, "net_spin_μB": 1, "structure_in_HSE06": "One Ge lies 0.61 Å from a 4-fold site of Si, with 4 O at 1.79 to 1.95 Å. One Zr lies 0.44 Å from a 4-fold site of Si, with 5 O at 1.92 to 2.58 Å. Those two atoms are 3.16 Å apart.", "relaxation_is_a_rough_one_from_an_extended_curve_in": "HSE06, DD-r²SCAN, HISS and r²SCAN", "relaxation_energy_eV": {"HSE06": 2.97, "DD-r²SCAN": 3.76, "HISS": 3.6, "r²SCAN": 2.75}, "phonon_energy_meV": {"HSE06": 23, "DD-r²SCAN": 24, "HISS": 23, "r²SCAN": 23}, "Huang_Rhys_factor": {"HSE06": 120.0, "DD-r²SCAN": 150.0, "HISS": 140.0, "r²SCAN": 110.0}}], "electron_capture": {"reaction": "Ge_Si–Zr_Si(0) + e⁻ → Ge_Si–Zr_Si(-1)", "centre": "neutral", "energy_released_eV": {"HSE06": 0.97, "DD-r²SCAN": 1.9, "HISS": 1.27, "r²SCAN": 0.82}, "barrier_rests_on_an_extended_curve_in": "HSE06, DD-r²SCAN, HISS and r²SCAN", "barrier_on_the_curves_eV": {"HSE06": 0.45, "DD-r²SCAN": "0.2 to 0.3, by where the extension begins", "HISS": 0.47, "r²SCAN": 0.48}, "Marcus's_barrier_eV": {"HSE06": 0.35, "DD-r²SCAN": 0.2, "HISS": 0.36, "r²SCAN": 0.36}, "absorbed_light_that_frees_the_carrier_eV": {"HSE06": 4.09, "DD-r²SCAN": 5.35, "HISS": 4.68, "r²SCAN": 3.8}, "direct_multiphonon_cross_section_at_300_K_cm²": {"HSE06": 1.4e-20, "HISS": 5.9e-21, "r²SCAN": 5.3e-21}, "its_range_among_the_hybrids_in_decades": 0.4, "in_HSE06": {"coupling_eV_per_u½Å": 0.059, "coupling_taken_at": "Ge_Si–Zr_Si(-1)", "Sommerfeld_factor_at_300_K": 1.0, "coefficient_at_300_K_cm³_per_s": 2.3e-13, "cross_section_cm²": {"150 K": "under 1e-24", "450 K": 1.5e-18}, "its_activation_energy_near_300_K_eV": 0.35}}, "hole_capture": {"reaction": "Ge_Si–Zr_Si(-1) + h⁺ → Ge_Si–Zr_Si(0)", "centre": "attractive", "energy_released_eV": {"HSE06": 6.85, "DD-r²SCAN": 8.68, "HISS": 7.7, "r²SCAN": 5.79}, "barrier_on_the_curves_eV": {"HSE06": "over 2.5", "DD-r²SCAN": "over 2.5", "HISS": "over 2.5", "r²SCAN": 2.0}, "Marcus's_barrier_eV": {"HSE06": 1.19, "DD-r²SCAN": 1.79, "HISS": 1.26, "r²SCAN": 0.74}, "emitted_light_eV": {"HSE06": 3.73, "DD-r²SCAN": 5.23, "HISS": 4.29, "r²SCAN": 2.81}, "its_width_at_0_K_eV": {"HSE06": 0.65, "DD-r²SCAN": 0.67, "HISS": 0.66, "r²SCAN": 0.63}, "doubts_on_the_cross_section": "An attractive centre often captures much faster through its hydrogen-like states.", "direct_multiphonon_cross_section_at_300_K_cm²": {"HSE06": "under 1e-24", "DD-r²SCAN": "under 1e-24", "HISS": "under 1e-24", "r²SCAN": 1.4e-24}, "in_HSE06": {"coupling_eV_per_u½Å": 0.025, "coupling_taken_at": "Ge_Si–Zr_Si(-1)", "Sommerfeld_factor_at_300_K": 63.0}}, "agreement_between_methods": {"the_level_lies": {"in the gap's upper half": "HSE06, DD-r²SCAN, HISS and r²SCAN"}, "the_lower_barrier_on_the_curves_is": {"the electron's": "HSE06, HISS and r²SCAN"}, "the_electron's_capture_is": {"not inverted": "HSE06, DD-r²SCAN, HISS and r²SCAN"}, "the_hole's_capture_is": {"inverted": "HSE06, DD-r²SCAN, HISS and r²SCAN"}, "range_of_λ_among_the_hybrids_as_percent_of_its_mean": 17}, "atoms_in_HSE06": {"orbital_that_takes_the_carrier": "By Löwdin's projections at x = 0.43 and one k-point, which can make like atoms differ, it has 43% on Ge1 (mostly s), 10% on O4 (mostly p), 9% on O2 (mostly p) and 7% on Zr1 (mostly s), and 5% on the half of the atoms that is furthest from the defect.", "bonds_and_near_distances_that_change_most_Å_from_0_to_-1": ["O4–Zr1 3.636 → 2.582", "O4–Ge1 1.726 → 1.954", "O2–Ge1 1.722 → 1.830", "O3–Ge1 1.724 → 1.812", "O1–Ge1 1.716 → 1.795", "O5–Zr1 1.923 → 1.975"], "columns": "atom | place at x = 0, in Å from the defect's middle | move to x = 1, in Å | moments at x = 0 and 1, in μB | Bader charges likewise", "nearest_atoms": ["Ge1 | -0.45 1.27 0.97 | 0.09 0.31 0.00 | 0.00 0.52 | 2.62 1.98", "Zr1 | 0.45 -1.27 -0.97 | 0.02 0.30 0.28 | 0.00 0.01 | 2.69 2.71", "O1 | -0.67 0.14 -0.30 | -0.02 0.39 -0.15 | 0.00 0.02 | -1.30 -1.29", "O2 | -0.98 2.78 0.33 | -0.63 0.04 0.14 | 0.00 0.13 | -1.49 -1.52", "O3 | -1.33 0.71 2.33 | 0.06 -0.05 -0.11 | 0.00 0.04 | -1.50 -1.53", "O4 | 1.21 1.34 1.44 | 0.10 -0.75 -0.26 | 0.00 0.15 | -1.50 -1.53", "O5 | -0.67 -2.67 -1.67 | 0.12 0.27 0.07 | 0.00 0.00 | -1.50 -1.53", "O6 | 1.61 -0.61 -2.36 | 0.07 0.03 0.20 | 0.00 0.00 | -1.50 -1.50", "O7 | 1.60 -1.92 0.44 | -0.08 -0.09 0.15 | 0.00 0.00 | -1.50 -1.53"]}, "curves_in_HSE06": {"columns": "x | Q in u½Å | the cell's energy in eV above its own minimum, of Ge_Si–Zr_Si(0) | of Ge_Si–Zr_Si(-1). Brackets mark a point that the curve leaves out, as one charge's electrons are changing their state there or before it, and a dash one that wasn't obtained.", "points": ["-0.71 | -6.34 | 2.609 | (3.435)", "-0.54 | -4.82 | 1.420 | (2.479)", "-0.38 | -3.34 | 0.631 | (1.860)", "-0.21 | -1.85 | 0.177 | (1.511)", "0.00 | 0.00 | 0.000 | (1.375)", "0.14 | 1.27 | 0.067 | (1.394)", "0.29 | 2.54 | 0.254 | (1.369)", "0.43 | 3.82 | 0.545 | 1.136", "0.57 | 5.09 | 0.940 | 0.746", "0.71 | 6.36 | 1.442 | 0.365", "0.86 | 7.63 | 2.056 | 0.098", "1.00 | 8.91 | 2.786 | 0.000", "1.17 | 10.45 | 3.836 | 0.161", "1.33 | 11.86 | 4.969 | 0.621", "1.49 | 13.25 | 6.302 | 1.427", "1.64 | 14.61 | 7.891 | 2.636"]}, "repeats": {"HSE06_in_72_sites_at_one_k_point": {"note": "An atom ended 0.4 Å from its start. A relaxation energy is a rough one, from an extended curve.", "level_above_valence_band_eV": 6.82, "distance_u½Å": 8.41, "relaxation_energies_eV": [3.11, 2.75], "barriers_eV": {"hole": "over 2.5"}}, "HSE06_in_288_sites_at_one_k_point": {"note": "An atom ended 0.3 Å from its start. A relaxation energy is a rough one, from an extended curve.", "level_above_valence_band_eV": 6.86, "distance_u½Å": 9.36, "relaxation_energies_eV": [3.14, 2.91], "barriers_eV": {"hole": "over 2.5"}, "cross_sections_at_300_K_cm²": {"electron": 1.5e-20, "hole": "under 1e-24"}}}, "host_crystal": {"primitive_cell_Å": ["4.9192 0.0000 0.0000", "-2.4596 4.2602 0.0000", "0.0000 0.0000 5.4160"], "supercell_matrix": [[-2, 1, 0], [-2, -3, 0], [2, 1, 2]], "nearest_image_Å": 13, "means_over_directions_in_r²SCAN": {"optical_permittivity": 2.4, "static_permittivity": 4.5, "mean_longitudinal_optical_phonon_meV": 124}, "masses_of_one_band_and_valley_in_HSE06": {"electron": {"density_of_states": 0.49, "harmonic_mean": 0.49}, "hole": {"density_of_states": 4.2, "harmonic_mean": 3.0}}}, "notes_on_the_results": {"notes_with_values_in_HSE06_unless_they_name_another_method": ["The search for starts, in HSE06 or r²SCAN, met a state well under its own lowest Ge_Si–Zr_Si(-1), at this charge or another, in which the host had rearranged further or another defect had formed. That state wasn't taken as a start.", "In the search for starts this pair at 0 lay above its separated parts at every Fermi level, so there it isn't bound, and would last only while they can't move.", "In HSE06 the bound on the hole's barrier holds only on this straight line. Two parabolas with the mean relaxation energy would cross at under half that height, so a bent path may be far lower.", "In HSE06, DD-r²SCAN, HISS and r²SCAN an atom moves by over 0.6 Å, so one straight vibration describes the change only roughly.", "In DD-r²SCAN the carrier changes its orbital on the defect between the minima. The curves keep to one orbital, so barriers beyond that change are less sure.", "A level that involves a strongly relaxed state can depend on the cell. "]}, "run_times": ["HSE06 relaxation and search for lower electronic states in our DFT code, 3 runs (144 atoms): 16 to 20 s each on one H100.", "HSE06 in our DFT code: both charges' relaxations, the points of both curves, and the searches for lower electronic states, 3 runs (72 to 288 atoms): 119 to 426 s each on one H100.", "HSE06 relaxation of the perfect supercell, and band edges in the primitive cell, in our DFT code, 3 runs (72 to 288 atoms): 14 to 18 s each on one H200.", "HSE06 electron–phonon couplings with the band edges in our DFT code, 2 runs (144 to 288 atoms): 72 to 254 s each on one H100.", "DD-r²SCAN in our DFT code: both charges' relaxations, the points of both curves, and the searches for lower electronic states (144 atoms): 232 s on one H100.", "DD-r²SCAN relaxation of the perfect supercell, and band edges in the primitive cell, in our DFT code (144 atoms): 14 s on one H200.", "HISS in our DFT code: both charges' relaxations, the points of both curves, and the searches for lower electronic states (144 atoms): 204 s on one H100.", "HISS relaxation of the perfect supercell, and band edges in the primitive cell, in our DFT code (144 atoms): 24 s on one H200.", "r²SCAN in our DFT code: both charges' relaxations, the points of both curves, and the searches for lower electronic states (144 atoms): 668 s on 32 vCPUs (AMD EPYC 9755).", "r²SCAN relaxation of the perfect supercell, and band edges in the primitive cell, in our DFT code (144 atoms): 10 s on 32 vCPUs (AMD EPYC).", "two points in the RPA on HSE06's orbitals in our DFT code, in the small cell, 2 runs (72 atoms): 120 to 202 s each on one H100."]}